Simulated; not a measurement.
{"formula": "FeNi3", "space_group": "Cmmm", "property": "electric field gradients and quadrupole couplings", "method": {"name": "r²SCAN", "program": "our DFT code", "known_error": "In our tests on 74 crystals, none a known magnet or with a U, 83 quadrupole couplings lay typically 10% from the measured ones, but small ones can be far off, and in four salts with nearly degenerate d orbitals Fe's Mössbauer splittings were mostly 1.6 to 3 times too large."}, "notes": ["The gradients are for atoms at rest. Vzz is the tensor's principal value of largest size. A coupling is the size of eQVzz/h, for the isotope's tabulated quadrupole moment Q (Stone, IAEA, INDC(NDS)-0833, 2021). A site's number counts its element's sites in the structure's order.", "The gradients are those of the magnetic state, whose order, uneven filling of the orbitals or slight distortion can give a site a gradient or an asymmetry that the structure's symmetry forbids. Where it makes a site's atoms differ, the largest is given. An NQR line leaves out the hyperfine field of that order, which would split it.", "The remaining notes are on the crystal's structure and ground state.", "r²SCAN puts the magnetic metals Cr, Fe and Co too low in energy beside many of their compounds, so one that has been made can seem unstable, most of all where that element is among its competing phases.", "r²SCAN can give a metal moments that are too large, or that the real one lacks, and can choose the wrong order."], "caution": "Some of these results are doubtful; see the notes after them.", "values": {"sites": {"Fe": {"Vzz_1e21_V_per_m2": -3.65, "asymmetry": 0.37}, "Ni1": {"Vzz_1e21_V_per_m2": 1.1, "asymmetry": 0.65, "Vzz_axis": "along a (towards a neighbouring Fe)", "isotope": "61Ni", "quadrupole_coupling_size_MHz": 4.3, "highest_NQR_line_MHz": 2.3}, "Ni2": {"Vzz_1e21_V_per_m2": -0.87, "asymmetry": 0.51, "Vzz_axis": "at 73° to its shortest bond (to Ni)", "isotope": "61Ni", "quadrupole_coupling_size_MHz": 3.4, "highest_NQR_line_MHz": 1.77}}}, "structure": {"cell": {"a": 4.948, "b": 7.051, "c": 2.491}, "sites": [["Fe", "2a", 0, 0, 0], ["Ni", "2b", 0.5, 0, 0], ["Ni", "4f", 0.25, 0.25, 0.5]], "relaxed_in": "r²SCAN", "starting_structure": "a calculated one from the Alexandria database"}, "ground_state": {"method": "r²SCAN", "program": "our DFT code", "energy_above_hull_meV_per_atom": 70, "magnetic_order": "ferromagnetic"}, "notes_on_the_results": {"notes": ["By Löwdin's projections, Ni1's d orbitals hold 8.80 electrons, and dxy + dx²−y² − (dxz + dyz)/2 − dz² is +0.03, with z along the axis of Vzz; Ni2's d orbitals hold 8.82 electrons, and dxy + dx²−y² − (dxz + dyz)/2 − dz² is −0.03, with z along the axis of Vzz. These counts move charge from anions to cations, so they compare only between sites with like neighbours, and to about 0.03 electron. A positive imbalance makes Vzz more positive, but uneven p orbitals, which aren't counted, often outweigh it.", "The gradient at Ni1 and Ni2 is less sure than the known error says. In our repeats of gradients over 0.3 × 10²¹ V/m² that passed our other checks, our DFT code's and VASP's sizes differed by over a quarter at 17 of 48 sites of Ni and 12 of 44 of Ir, against 4% of all others.", "At Fe, a coarser mesh of k-points may change the gradient by up to a quarter, or by 0.04 × 10²¹ V/m² where it is small.", "The remaining notes are on the crystal's structure and ground state.", "The crystal lies 70 meV per atom above another structure of this formula, a measured one (COD 9013941) in space group Pm-3m."]}, "run_times": {"this_property": ["Our DFT code, r²SCAN single point with electric field gradients, 2 runs (4 atoms, spin-polarised): 81 s (8,832 k-points) and 2.9 min (24,336 k-points) on 16 vCPUs (AMD EPYC).", "Our DFT code, r²SCAN single point (4 atoms, 4,800 k-points, spin-polarised): 48 s on 16 vCPUs (AMD EPYC).", "Together these used 81 vCPU-minutes."]}}